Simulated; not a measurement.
{"subject": "Diffusion of Mo along the Σ5 (310)[001] symmetric tilt boundary of W (bcc)", "series": ["Solutes and the host's own atoms diffusing along the Σ5 (310)[001] symmetric tilt boundary of W (bcc), in which the moving element changes", "Diffusion of Mo along grain boundaries of W (bcc), in which the boundary changes", "Diffusion of Mo along the Σ5 (310)[001] symmetric tilt boundary of metals, in which the host changes"], "method": "Plane-wave PAW r²SCAN, at a cutoff of 450 eV, with no spin–orbit coupling, zero-point energy, tunnelling or entropy. The periodic cell has 130 sites and one defect, 9.4 Å from its images. Its size is fixed, as are the atoms at its second boundary, 13.3 Å away. The perfect crystal's cell has 128 sites, and meshes that are about as dense. A learned potential proposed the defect's forms and the hops between them, some of several atoms at once, within about 4.5 Å of the boundary. An optimiser of ours then relaxed on r²SCAN's forces the forms that might be lowest, and the forms and saddles of the lowest routes, aiming at 0.03 eV/Å, on 5 k-points and with a Gaussian smearing of 0.25 eV. Those runs had no spin. It passed by those of the host's hops that the potential, corrected by the case's DFT results, put about 0.3 eV or more under their route's top. Hops in which atoms pass from site to site in a ring round the cell were left out. Each relaxed hop was traced from end to end, in steps that move no atom by more than about 1 Å, so a short one may have no points but its ends and its top. No frequencies were calculated. Each energy is a single point on 26 k-points, with a search for lower electronic states, extrapolated from a smearing of 0.15 eV. There the program solves a few k-points and interpolates to the rest, and the search's trials take a coarser mesh. The other methods are such single points on r²SCAN's deciding structures, on 26 k-points, scaled to their own volume of W: PBEsol (330 eV, lengths × 0.9952) and RPBE (330 eV, lengths × 1.0091). Lengths, charges and moments are r²SCAN's. A route is a chain of hops that carries Mo on without end, at least partly along the named direction, and its migration barrier is its highest point over that defect's lowest form. A guest and its vacancy or extra atom travel together, within about half the cell's width, so routes on which they part are left out. Each activation energy counts from the lowest state in its own cell, so where the boundary binds the mover it can have a higher one than the crystal and still carry more. An activation energy adds the cost of forming that defect from the lowest state of Mo in the same cell, with the host's atoms taken from or given to the perfect crystal.", "known_errors": "In random cases without a gap, a second search, twice as hard and on another potential, changed the easiest direction's value by 0.03 eV on average (2% of the mean value), and by over 0.1 eV in 4 of 32, and the other direction's by 0.02 eV on average (1% of the mean value), and by over 0.1 eV in 3 of 32. In tests, mostly of metals' grain boundaries, a new search in a cell of about twice the area changed the easiest direction's value by 0.15 eV on average (8% of the mean value), and by over 0.1 eV in 7 of 12, and the other direction's by 0.13 eV on average (6% of the mean value), and by over 0.1 eV in 3 of 11. One ordered boundary or interface at 0 K isn't a real one, which is more disordered and has many routes.", "lab_check": "This sort missed its lab check, of activation energies in metals. Differences between guests in one metal were off by 0.41 eV, or 148% of their measured size. Differences between metals' self-diffusion were off by 0.50 eV, or 54% of their measured size. Most guests' measurements are of the triple product, which includes segregation, and were compared with the route's top over the guest in the perfect crystal. The median of three of our higher-energy boundaries stood for a polycrystal. Each was taken in its easiest direction, though a real polycrystal needs the harder ones too.", "clean_boundary": {"method": "r²SCAN", "crystal": "bcc", "sigma": 5, "disorientation_deg": 36.87, "energy_J_m2": 2.387, "excess_volume_A": 0.31, "work_of_separation_J_m2": 5.77, "roomiest_hole_radius_A": 2.23, "roomiest_hole_radius_in_the_bulk_A": 1.77, "repeat_in_coincidence_cells": 1, "found_by": "A search of 2,115 trials on interatomic potentials, ranked by the learned PET-MAD, varied the grains' slide, the boundary's number of atoms and its repeat, at the crystal's composition. r²SCAN relaxed the lowest candidates, and this is the lowest of those that ended soundly, or the simplest that ties with it."}, "in_the_perfect_crystal": [{"defect": "Mo on a site", "searched": {"PET-MAD": {"starts": 5, "forms": 1}, "r²SCAN": {"forms": 1}}, "forms": [{"form": "A", "Mo": {"neighbours_A": {"W": [2.74, 2.74, 2.74, 2.74, 2.74, 2.74, 2.74, 2.74, 3.17, 3.17, 3.17, 3.17, 3.17, 3.17]}, "next_atom_beyond_those_A": 4.48, "Voronoi_volume_A3": 15.9, "from_the_nearest_W_site_A": 0.0, "Bader_charge_e": 0.17}, "over_the_lowest_form_eV": {"r²SCAN": 0.0}}], "lowest_form_over_the_lowest_state_of_Mo_here_eV": {"r²SCAN": 0.0, "PBEsol": 0.0, "RPBE": 0.0}}, {"defect": "Mo in place of W, with one W vacancy", "searched": {"PET-MAD": {"starts": 25, "forms": 5, "paths": 17}, "r²SCAN": {"forms": 5, "paths": 2, "further_tops_looked_at": 2}}, "forms": [{"form": "A", "Mo": {"neighbours_A": {"W": [2.72, 2.72, 2.72, 2.74, 2.74, 2.74, 2.75, 3.14, 3.14, 3.15, 3.18, 3.18, 3.19]}, "next_atom_beyond_those_A": 4.44, "Voronoi_volume_A3": 17.4, "from_the_nearest_W_site_A": 0.02, "Bader_charge_e": 0.22}, "emptiest_W_site_before_it_was_emptied": {"neighbours_A": {"W": [2.74, 2.74, 2.74, 2.74, 2.74, 2.74, 2.74, 2.74, 3.17, 3.17, 3.17, 3.17, 3.17, 3.17]}, "next_atom_beyond_those_A": 4.48, "Voronoi_volume_A3": 15.9}, "nearest_atom_to_that_site_now_A": 2.71, "Mo_to_that_A": 2.72, "over_the_lowest_form_eV": {"r²SCAN": 0.0}}, {"form": "B", "Mo": {"neighbours_A": {"W": [2.74, 2.74, 2.74, 2.75, 2.75, 2.75, 2.75, 2.76, 3.16, 3.16, 3.16, 3.18, 3.18, 3.18]}, "next_atom_beyond_those_A": 4.47, "Voronoi_volume_A3": 15.9, "from_the_nearest_W_site_A": 0.02, "Bader_charge_e": 0.17}, "emptiest_W_site_before_it_was_emptied": {"neighbours_A": {"W": [2.74, 2.74, 2.74, 2.74, 2.74, 2.74, 2.74, 2.74, 3.17, 3.17, 3.17, 3.17, 3.17, 3.17]}, "next_atom_beyond_those_A": 4.48, "Voronoi_volume_A3": 15.9}, "nearest_atom_to_that_site_now_A": 2.72, "Mo_to_that_A": 5.47, "over_the_lowest_form_eV": {"r²SCAN": 0.02}}, {"form": "C", "Mo": {"neighbours_A": {"W": [2.74, 2.74, 2.74, 2.74, 2.74, 2.74, 2.74, 2.75, 3.16, 3.16, 3.16, 3.17, 3.17, 3.18]}, "next_atom_beyond_those_A": 4.47, "Voronoi_volume_A3": 15.9, "from_the_nearest_W_site_A": 0.01, "Bader_charge_e": 0.18}, "emptiest_W_site_before_it_was_emptied": {"neighbours_A": {"W": [2.74, 2.74, 2.74, 2.74, 2.74, 2.74, 2.74, 2.74, 3.17, 3.17, 3.17, 3.17, 3.17, 3.17]}, "next_atom_beyond_those_A": 4.48, "Voronoi_volume_A3": 15.9}, "nearest_atom_to_that_site_now_A": 2.72, "Mo_to_that_A": 4.47, "over_the_lowest_form_eV": {"r²SCAN": 0.03}}, {"form": "D", "Mo": {"neighbours_A": {"W": [2.72, 2.72, 2.72, 2.72, 2.76, 2.76, 2.76, 2.76, 3.16, 3.16, 3.16, 3.16, 3.2]}, "next_atom_beyond_those_A": 4.44, "Voronoi_volume_A3": 16.1, "from_the_nearest_W_site_A": 0.03, "Bader_charge_e": 0.07}, "emptiest_W_site_before_it_was_emptied": {"neighbours_A": {"W": [2.74, 2.74, 2.74, 2.74, 2.74, 2.74, 2.74, 2.74, 3.17, 3.17, 3.17, 3.17, 3.17, 3.17]}, "next_atom_beyond_those_A": 4.48, "Voronoi_volume_A3": 15.9}, "nearest_atom_to_that_site_now_A": 2.71, "Mo_to_that_A": 3.14, "over_the_lowest_form_eV": {"r²SCAN": 0.05}}], "lowest_form_over_the_lowest_state_of_Mo_here_eV": {"r²SCAN": 3.53, "PBEsol": 3.36, "RPBE": 3.16}, "main_hops": [{"hop": 1, "between_forms": ["A", "A"], "atoms_that_move_A": [["Mo", 2.7]], "Mo_at_the_top": {"neighbours_A": {"W": [2.66, 2.66, 2.67, 2.7, 2.7, 2.71]}, "next_atom_beyond_those_A": 3.24, "Voronoi_volume_A3": 19.5, "Bader_charge_e": 0.26}, "top_over_its_two_ends_eV": {"r²SCAN": [1.67, 1.67]}, "top_over_the_lowest_form_eV": {"r²SCAN": 1.67}}, {"hop": 2, "between_forms": ["A", "C"], "atoms_that_move_A": [["W", 2.69]], "W_at_the_top": {"neighbours_A": {"W": [2.67, 2.67, 2.67, 2.68, 2.68, 2.68]}, "next_atom_beyond_those_A": 3.37, "Voronoi_volume_A3": 19.6, "Bader_charge_e": 0.11}, "top_over_its_two_ends_eV": {"r²SCAN": [1.89, 1.86]}, "top_over_the_lowest_form_eV": {"r²SCAN": 1.89}}], "lowest_route_in_any_direction": {"hops_in_a_repeat": 7, "repeat_A": 2.74, "highest_hop": 2, "migration_barrier_eV": {"r²SCAN": 1.89, "PBEsol": 1.73, "RPBE": 1.67}}}, {"defect": "Mo as an interstitial, or on a site beside an interstitial W atom", "not_calculated": "The learned potential put this defect's forms, and any routes that it found, over 1 eV above another's."}], "at_the_boundary": [{"defect": "Mo on a site", "searched": {"PET-MAD": {"starts": 21, "forms": 5}, "r²SCAN": {"forms": 5}}, "forms": [{"form": "A", "Mo": {"height_A": 1.23, "neighbours_A": {"W": [2.55, 2.66, 2.67, 2.67, 2.74, 2.77]}, "next_atom_beyond_those_A": 3.09, "Voronoi_volume_A3": 16.9, "from_the_nearest_W_site_A": 0.01, "Bader_charge_e": 0.15}, "over_the_lowest_form_eV": {"r²SCAN": 0.0}}, {"form": "B", "Mo": {"height_A": 0.0, "neighbours_A": {"W": [2.67, 2.67, 2.68, 2.68, 3.02, 3.02, 3.09, 3.09, 3.18, 3.18, 3.24, 3.24, 3.34, 3.34]}, "next_atom_beyond_those_A": 4.25, "Voronoi_volume_A3": 17.9, "from_the_nearest_W_site_A": 0.01, "Bader_charge_e": 0.19}, "over_the_lowest_form_eV": {"r²SCAN": 0.01}}, {"form": "C", "Mo": {"height_A": 2.15, "neighbours_A": {"W": [2.67, 2.68, 2.73, 2.74, 2.76, 2.76, 2.77, 3.03, 3.14, 3.17, 3.17, 3.18, 3.19]}, "next_atom_beyond_those_A": 4.03, "Voronoi_volume_A3": 16.5, "from_the_nearest_W_site_A": 0.01, "Bader_charge_e": 0.09}, "over_the_lowest_form_eV": {"r²SCAN": 0.07}}], "lowest_form_over_the_lowest_state_of_Mo_here_eV": {"r²SCAN": 0.0, "PBEsol": 0.0, "RPBE": 0.0}}, {"defect": "Mo in place of W, with one W vacancy", "searched": {"PET-MAD": {"starts": 165, "forms": 180, "paths": 757}, "r²SCAN": {"forms": 37, "paths": 21, "further_tops_looked_at": 9}}, "forms": [{"form": "A", "Mo": {"height_A": 0.96, "neighbours_A": {"W": [2.68, 2.75, 2.77, 2.84, 2.84, 2.84, 3.11, 3.17, 3.23, 3.29, 3.3, 3.42]}, "next_atom_beyond_those_A": 3.78, "Voronoi_volume_A3": 20.5, "from_the_nearest_W_site_A": 0.3, "Bader_charge_e": 0.25}, "emptiest_W_site_before_it_was_emptied": {"height_A": 1.23, "neighbours_A": {"W": [2.57, 2.66, 2.67, 2.67, 2.74, 2.76]}, "next_atom_beyond_those_A": 3.08, "Voronoi_volume_A3": 16.9}, "nearest_atom_to_that_site_now_A": 2.27, "Mo_to_that_A": 2.27, "over_the_lowest_form_eV": {"r²SCAN": 0.0}}, {"form": "B", "Mo": {"height_A": 0.01, "neighbours_A": {"W": [2.64, 2.68, 2.69, 2.84, 2.96, 3.04, 3.06, 3.16, 3.25, 3.26, 3.27, 3.3, 3.35]}, "next_atom_beyond_those_A": 4.3, "Voronoi_volume_A3": 19.3, "from_the_nearest_W_site_A": 0.13, "Bader_charge_e": 0.22}, "emptiest_W_site_before_it_was_emptied": {"height_A": 1.23, "neighbours_A": {"W": [2.57, 2.66, 2.67, 2.67, 2.74, 2.76]}, "next_atom_beyond_those_A": 3.08, "Voronoi_volume_A3": 16.9}, "nearest_atom_to_that_site_now_A": 2.3, "Mo_to_that_A": 2.57, "over_the_lowest_form_eV": {"r²SCAN": 0.02}}, {"form": "C", "Mo": {"height_A": 1.2, "neighbours_A": {"W": [2.54, 2.64, 2.65, 2.69, 2.73, 2.76]}, "next_atom_beyond_those_A": 3.1, "Voronoi_volume_A3": 16.8, "from_the_nearest_W_site_A": 0.04, "Bader_charge_e": 0.13}, "emptiest_W_site_before_it_was_emptied": {"height_A": 1.23, "neighbours_A": {"W": [2.57, 2.66, 2.67, 2.67, 2.74, 2.76]}, "next_atom_beyond_those_A": 3.08, "Voronoi_volume_A3": 16.9}, "nearest_atom_to_that_site_now_A": 2.28, "Mo_to_that_A": 4.61, "over_the_lowest_form_eV": {"r²SCAN": 0.02}}, {"form": "D", "Mo": {"height_A": 2.1, "neighbours_A": {"W": [2.65, 2.67, 2.75, 2.75, 2.75, 2.76, 2.99, 3.1, 3.16, 3.16, 3.18, 3.21]}, "next_atom_beyond_those_A": 3.78, "Voronoi_volume_A3": 17.9, "from_the_nearest_W_site_A": 0.06, "Bader_charge_e": 0.14}, "emptiest_W_site_before_it_was_emptied": {"height_A": 1.23, "neighbours_A": {"W": [2.57, 2.66, 2.67, 2.67, 2.74, 2.76]}, "next_atom_beyond_those_A": 3.08, "Voronoi_volume_A3": 16.9}, "nearest_atom_to_that_site_now_A": 2.29, "Mo_to_that_A": 2.74, "over_the_lowest_form_eV": {"r²SCAN": 0.07}}, {"form": "E", "Mo": {"height_A": 2.08, "neighbours_A": {"W": [2.65, 2.73, 2.75, 2.75, 2.75, 2.78, 2.8, 2.99, 3.15, 3.15, 3.15, 3.21, 3.22]}, "next_atom_beyond_those_A": 4.02, "Voronoi_volume_A3": 16.6, "from_the_nearest_W_site_A": 0.09, "Bader_charge_e": 0.11}, "emptiest_W_site_before_it_was_emptied": {"height_A": 1.23, "neighbours_A": {"W": [2.57, 2.66, 2.67, 2.67, 2.74, 2.76]}, "next_atom_beyond_those_A": 3.08, "Voronoi_volume_A3": 16.9}, "nearest_atom_to_that_site_now_A": 2.29, "Mo_to_that_A": 4.45, "over_the_lowest_form_eV": {"r²SCAN": 0.12}}, {"form": "F", "Mo": {"height_A": 0.03, "neighbours_A": {"W": [2.61, 2.63, 2.66, 2.67, 2.94, 3.0, 3.05, 3.08, 3.11, 3.24, 3.24, 3.3, 3.3, 3.36]}, "next_atom_beyond_those_A": 4.21, "Voronoi_volume_A3": 17.5, "from_the_nearest_W_site_A": 0.03, "Bader_charge_e": 0.17}, "emptiest_W_site_before_it_was_emptied": {"height_A": 2.15, "neighbours_A": {"W": [2.67, 2.68, 2.73, 2.74, 2.76, 2.76, 2.77, 3.02, 3.14, 3.17, 3.17, 3.18, 3.19]}, "next_atom_beyond_those_A": 4.03, "Voronoi_volume_A3": 16.5}, "nearest_atom_to_that_site_now_A": 1.57, "Mo_to_that_A": 5.4, "host_atoms_well_off_their_sites": 1, "over_the_lowest_form_eV": {"r²SCAN": 0.56}}, {"form": "G", "Mo": {"height_A": 1.23, "neighbours_A": {"W": [2.55, 2.63, 2.64, 2.64, 2.74]}, "next_atom_beyond_those_A": 3.08, "Voronoi_volume_A3": 17.8, "from_the_nearest_W_site_A": 0.05, "Bader_charge_e": 0.15}, "emptiest_W_site_before_it_was_emptied": {"height_A": 2.15, "neighbours_A": {"W": [2.67, 2.68, 2.73, 2.74, 2.76, 2.76, 2.77, 3.02, 3.14, 3.17, 3.17, 3.18, 3.19]}, "next_atom_beyond_those_A": 4.03, "Voronoi_volume_A3": 16.5}, "nearest_atom_to_that_site_now_A": 2.47, "Mo_to_that_A": 2.77, "over_the_lowest_form_eV": {"r²SCAN": 0.68}}, {"form": "H", "Mo": {"height_A": 2.1, "neighbours_A": {"W": [2.63, 2.65, 2.74, 2.75, 2.76, 2.77, 2.78, 3.04, 3.14, 3.16, 3.17, 3.19, 3.21]}, "next_atom_beyond_those_A": 3.84, "Voronoi_volume_A3": 16.5, "from_the_nearest_W_site_A": 0.06, "Bader_charge_e": 0.1}, "emptiest_W_site_before_it_was_emptied": {"height_A": 2.15, "neighbours_A": {"W": [2.67, 2.68, 2.73, 2.74, 2.76, 2.76, 2.77, 3.02, 3.14, 3.17, 3.17, 3.18, 3.19]}, "next_atom_beyond_those_A": 4.03, "Voronoi_volume_A3": 16.5}, "nearest_atom_to_that_site_now_A": 2.44, "Mo_to_that_A": 4.3, "over_the_lowest_form_eV": {"r²SCAN": 0.74}}, {"form": "I", "Mo": {"height_A": 1.11, "neighbours_A": {"W": [2.52, 2.62, 2.7, 2.84, 2.96, 3.01, 3.05, 3.07, 3.13, 3.23, 3.33, 3.33]}, "next_atom_beyond_those_A": 3.93, "Voronoi_volume_A3": 19.1, "from_the_nearest_W_site_A": 0.26, "Bader_charge_e": 0.17}, "emptiest_W_site_before_it_was_emptied": {"height_A": 0.0, "neighbours_A": {"W": [2.67, 2.67, 2.68, 2.68, 3.02, 3.02, 3.08, 3.08, 3.17, 3.17, 3.24, 3.24, 3.34, 3.34]}, "next_atom_beyond_those_A": 4.26, "Voronoi_volume_A3": 18.0}, "nearest_atom_to_that_site_now_A": 2.44, "Mo_to_that_A": 2.44, "over_the_lowest_form_eV": {"r²SCAN": 0.77}}, {"form": "J", "Mo": {"height_A": 0.02, "neighbours_A": {"W": [2.67, 2.68, 2.68, 2.69, 2.99, 3.01, 3.09, 3.12, 3.17, 3.18, 3.22, 3.22, 3.33, 3.34]}, "next_atom_beyond_those_A": 4.26, "Voronoi_volume_A3": 17.9, "from_the_nearest_W_site_A": 0.02, "Bader_charge_e": 0.19}, "emptiest_W_site_before_it_was_emptied": {"height_A": 3.16, "neighbours_A": {"W": [2.66, 2.73, 2.74, 2.74, 2.74, 2.74, 2.76, 2.76, 3.16, 3.16, 3.17, 3.17, 3.19, 3.34]}, "next_atom_beyond_those_A": 4.39, "Voronoi_volume_A3": 15.9}, "nearest_atom_to_that_site_now_A": 2.56, "Mo_to_that_A": 4.8, "over_the_lowest_form_eV": {"r²SCAN": 1.1}}], "lowest_form_over_the_lowest_state_of_Mo_here_eV": {"r²SCAN": 2.39, "PBEsol": 2.36, "RPBE": 2.2}, "main_hops": [{"hop": 1, "between_forms": ["G", "D"], "atoms_that_move_A": [["Mo", 2.75]], "Mo_at_the_top": {"height_A": 1.57, "neighbours_A": {"W": [2.55, 2.6, 2.72, 2.81, 2.84, 2.85]}, "next_atom_beyond_those_A": 3.27, "Voronoi_volume_A3": 19.9, "Bader_charge_e": 0.15}, "top_over_its_two_ends_eV": {"r²SCAN": [0.94, 1.55]}, "top_over_the_lowest_form_eV": {"r²SCAN": 1.62}}, {"hop": 2, "between_forms": ["one that isn't listed", "one that isn't listed"], "atoms_that_move_A": [["W", 2.75]], "W_at_the_top": {"height_A": 1.52, "neighbours_A": {"Mo": [2.56], "W": [2.62, 2.71, 2.77, 2.81, 2.81]}, "next_atom_beyond_those_A": 3.34, "Voronoi_volume_A3": 20.0, "Bader_charge_e": 0.03}, "top_over_the_lowest_form_eV": {"r²SCAN": 1.77}}, {"hop": 3, "between_forms": ["A", "one that isn't listed"], "atoms_that_move_A": [["W", 2.74]], "W_at_the_top": {"height_A": 1.52, "neighbours_A": {"W": [2.58, 2.63, 2.69, 2.81, 2.81], "Mo": [2.76]}, "next_atom_beyond_those_A": 3.35, "Voronoi_volume_A3": 20.0, "Bader_charge_e": 0.03}, "top_over_the_lowest_form_eV": {"r²SCAN": 1.83}}, {"hop": 4, "between_forms": ["E", "H"], "atoms_that_move_A": [["W", 2.74]], "W_at_the_top": {"height_A": 1.53, "neighbours_A": {"W": [2.57, 2.62, 2.71, 2.78, 2.81, 2.83]}, "next_atom_beyond_those_A": 3.32, "Voronoi_volume_A3": 20.0, "Bader_charge_e": 0.03}, "top_over_its_two_ends_eV": {"r²SCAN": [1.72, 1.1]}, "top_over_the_lowest_form_eV": {"r²SCAN": 1.85}}, {"hop": 5, "between_forms": ["B", "I"], "atoms_that_move_A": [["Mo", 2.34]], "Mo_at_the_top": {"height_A": 0.62, "neighbours_A": {"W": [2.49, 2.64, 2.71, 2.71, 2.91, 2.97]}, "next_atom_beyond_those_A": 3.31, "Voronoi_volume_A3": 21.0, "Bader_charge_e": 0.25}, "top_over_its_two_ends_eV": {"r²SCAN": [1.88, 1.13]}, "top_over_the_lowest_form_eV": {"r²SCAN": 1.9}}, {"hop": 6, "between_forms": ["one that isn't listed", "I"], "atoms_that_move_A": [["W", 2.47]], "W_at_the_top": {"height_A": 1.09, "neighbours_A": {"W": [2.61, 2.69, 2.78, 2.8, 3.01, 3.11, 3.14]}, "next_atom_beyond_those_A": 3.35, "Voronoi_volume_A3": 21.3, "Bader_charge_e": 0.14}, "top_over_the_lowest_form_eV": {"r²SCAN": 2.03}}, {"hop": 7, "between_forms": ["one that isn't listed", "one that isn't listed"], "atoms_that_move_A": [["W", 2.62], ["W", 1.27]], "W_at_the_top": {"height_A": 2.54, "neighbours_A": {"Mo": [2.6], "W": [2.66, 2.71, 2.72, 2.76, 2.86, 3.0, 3.07, 3.22]}, "next_atom_beyond_those_A": 3.44, "Voronoi_volume_A3": 18.8, "Bader_charge_e": 0.05}, "top_over_the_lowest_form_eV": {"r²SCAN": 2.04}}, {"hop": 8, "between_forms": ["one that isn't listed", "one that isn't listed"], "atoms_that_move_A": [["W", 2.47]], "W_at_the_top": {"height_A": 1.07, "neighbours_A": {"W": [2.61, 2.69, 2.79, 2.8, 3.01, 3.11, 3.15]}, "next_atom_beyond_those_A": 3.35, "Voronoi_volume_A3": 21.3, "Bader_charge_e": 0.14}, "top_over_the_lowest_form_eV": {"r²SCAN": 2.07}}, {"hop": 9, "between_forms": ["F", "J"], "atoms_that_move_A": [["W", 2.63], ["W", 1.26]], "W_at_the_top": {"height_A": 2.55, "neighbours_A": {"W": [2.61, 2.66, 2.71, 2.72, 2.76, 2.87, 3.01, 3.06, 3.23]}, "next_atom_beyond_those_A": 3.43, "Voronoi_volume_A3": 18.8, "Bader_charge_e": 0.06}, "top_over_its_two_ends_eV": {"r²SCAN": [1.52, 0.98]}, "top_over_the_lowest_form_eV": {"r²SCAN": 2.08}}], "lowest_route_along_[001]": {"hops_in_a_repeat": 19, "repeat_A": {"[001]": 3.17, "[1-30]": 0.0}, "highest_hop": 4, "migration_barrier_eV": {"r²SCAN": 1.85, "PBEsol": 1.7, "RPBE": 1.65}}, "lowest_route_along_[1-30]": {"hops_in_a_repeat": 24, "repeat_A": {"[001]": 1.58, "[1-30]": 5.01}, "highest_hop": 9, "migration_barrier_eV": {"r²SCAN": 2.08, "PBEsol": 1.94, "RPBE": 1.89}}}, {"defect": "Mo as an interstitial, or on a site beside an interstitial W atom", "searched": {"PET-MAD": {"starts": 152, "forms": 59, "paths": 1046}, "r²SCAN": {"forms": 20, "paths": 17, "further_tops_looked_at": 63}}, "forms": [{"form": "A", "Mo": {"height_A": 0.0, "neighbours_A": {"W": [2.43, 2.44, 2.49, 2.49]}, "next_atom_beyond_those_A": 2.75, "Voronoi_volume_A3": 15.7, "from_the_nearest_W_site_A": 1.74, "Bader_charge_e": -0.07}, "host_atoms_well_off_their_sites": 2, "over_the_lowest_form_eV": {"r²SCAN": 0.0}}, {"form": "B", "Mo": {"height_A": 0.16, "neighbours_A": {"W": [2.35, 2.4, 2.5, 2.55, 2.56, 2.73, 2.79, 2.81, 2.89]}, "next_atom_beyond_those_A": 3.43, "Voronoi_volume_A3": 13.9, "from_the_nearest_W_site_A": 1.79, "Bader_charge_e": -0.34}, "over_the_lowest_form_eV": {"r²SCAN": 0.24}}, {"form": "C", "Mo": {"height_A": 1.01, "neighbours_A": {"W": [2.5, 2.5, 2.51, 2.51, 2.52]}, "next_atom_beyond_those_A": 2.8, "Voronoi_volume_A3": 15.7, "from_the_nearest_W_site_A": 1.27, "Bader_charge_e": -0.12}, "W_atom_farthest_off_a_site": {"height_A": 0.44, "neighbours_A": {"W": [2.46, 2.59, 2.61, 2.62, 2.71, 2.91, 2.92, 2.98], "Mo": [2.51]}, "next_atom_beyond_those_A": 3.15, "Voronoi_volume_A3": 15.3, "from_the_nearest_W_site_A": 1.44}, "Mo_to_that_A": 2.51, "host_atoms_well_off_their_sites": 1, "over_the_lowest_form_eV": {"r²SCAN": 0.3}}], "lowest_form_over_the_lowest_state_of_Mo_here_eV": {"r²SCAN": 3.0, "PBEsol": 2.75, "RPBE": 2.74}, "main_hops": [{"hop": 1, "between_forms": ["B", "C"], "atoms_that_move_A": [["Mo", 1.81], ["W", 1.31]], "Mo_at_the_top": {"height_A": 0.77, "neighbours_A": {"W": [2.46, 2.53, 2.57, 2.59, 2.63, 2.67, 2.87]}, "next_atom_beyond_those_A": 3.23, "Voronoi_volume_A3": 15.8, "Bader_charge_e": -0.06}, "top_over_its_two_ends_eV": {"r²SCAN": [0.59, 0.54]}, "top_over_the_lowest_form_eV": {"r²SCAN": 0.83}}, {"hop": 2, "between_forms": ["A", "B"], "atoms_that_move_A": [["Mo", 1.48], ["W", 0.86], ["W", 0.81]], "Mo_at_the_top": {"height_A": 0.13, "neighbours_A": {"W": [2.43, 2.43, 2.54, 2.58, 2.58, 2.59, 2.7, 2.81]}, "next_atom_beyond_those_A": 3.36, "Voronoi_volume_A3": 14.5, "Bader_charge_e": -0.29}, "top_over_its_two_ends_eV": {"r²SCAN": [0.84, 0.59]}, "top_over_the_lowest_form_eV": {"r²SCAN": 0.84}}], "lowest_route_along_[001]": {"hops_in_a_repeat": 3, "repeat_A": {"[001]": 1.58, "[1-30]": 5.01}, "highest_hop": 2, "migration_barrier_eV": {"r²SCAN": 0.84, "PBEsol": 0.84, "RPBE": 0.75}}, "lowest_route_along_[1-30]": {"hops_in_a_repeat": 3, "repeat_A": {"[001]": 1.58, "[1-30]": 5.01}, "highest_hop": 2, "migration_barrier_eV": {"r²SCAN": 0.84, "PBEsol": 0.84, "RPBE": 0.75}}}], "result": {"in the perfect crystal": {"carried_in_r²SCAN_by": "Mo in place of W, with one W vacancy", "activation_energy_eV": {"r²SCAN": 5.43, "PBEsol": 5.1, "RPBE": 4.82}}, "along [001]": {"carried_in_r²SCAN_by": "Mo as an interstitial, or on a site beside an interstitial W atom", "activation_energy_eV": {"r²SCAN": 3.84, "PBEsol": 3.59, "RPBE": 3.49}}, "along [1-30]": {"carried_in_r²SCAN_by": "Mo as an interstitial, or on a site beside an interstitial W atom", "activation_energy_eV": {"r²SCAN": 3.84, "PBEsol": 3.59, "RPBE": 3.49}}, "segregation_energy_eV_negative_if_bound": {"r²SCAN": -0.11, "PBEsol": -0.1, "RPBE": -0.1}, "easiest_top_over_the_lowest_state_in_the_perfect_crystal_eV": {"r²SCAN": 3.73, "PBEsol": 3.49, "RPBE": 3.39}, "easiest_direction_less_the_perfect_crystal_eV": {"r²SCAN": -1.59, "PBEsol": -1.51, "RPBE": -1.33}, "agreement": "The methods agree on the sign. In r²SCAN, PBEsol and RPBE the activation energy is lower along the boundary. They span 0.26 eV, or 16% of the largest.", "with_the_segregation_energy_counted": {"about": "That difference plus the segregation energy is the change in the activation energy of the flux of Mo, while it's dilute and in equilibrium with the perfect crystal. A strongly bound one soon fills its sites, and then gains less.", "easiest_direction_less_the_perfect_crystal_eV": {"r²SCAN": -1.7, "PBEsol": -1.61, "RPBE": -1.43}, "agreement": "The methods agree on the sign. In r²SCAN, PBEsol and RPBE that flux has a lower activation energy along the boundary. They span 0.27 eV, or 16% of the largest."}, "log10_rates": {"about": "The common logarithm of (kT/h) exp(−E/kT), per second, with that activation energy as E. The prefactor is assumed, and entropies and correlation are left out, so it may be off by a few powers of ten.", "at_100_C": {"easiest direction": {"r²SCAN": -39.0, "PBEsol": -35.6, "RPBE": -34.2, "spread": 4.8}, "perfect crystal": {"r²SCAN": -60.4, "PBEsol": -56.0, "RPBE": -52.2, "spread": 8.2}}, "at_400_C": {"easiest direction": {"r²SCAN": -15.6, "PBEsol": -13.7, "RPBE": -13.0, "spread": 2.6}, "perfect crystal": {"r²SCAN": -27.5, "PBEsol": -25.0, "RPBE": -22.9, "spread": 4.6}}}}, "structures": {"of": "Mo as an interstitial, or on a site beside an interstitial W atom, at the boundary, relaxed in r²SCAN", "cell_A": [[7.9225, 5.0106, 0.0], [-7.9225, 5.0106, 0.0], [0.0, 0.0, 26.6772]], "boundary_at_z_A": 13.34, "symbols": "W W W W W W W W W W W W W W W W W W W W W W W W W W W W W W W W W W W W W W W W W W W W W W W W W W W W W W W W W W W W W W W W W W W W W W W W W W W W W W W W W W W W W W W W W W W W W W W W W W W W W W W W W W W W W W W W W W W W W W W W W W W W W W W W W W Mo", "lowest_form_A": [[-1.58, 9.49, 0.0], [-1.21, 6.52, 1.23], [-1.96, 6.52, 25.45], [1.58, 9.49, 0.0], [1.96, 6.52, 1.23], [1.21, 6.52, 25.45], [3.17, 4.48, 0.0], [3.54, 1.51, 1.23], [2.8, 1.51, 25.45], [4.75, 9.49, 0.0], [5.13, 6.52, 1.23], [4.38, 6.52, 25.45], [7.92, 9.49, 0.0], [8.3, 6.52, 1.23], [7.55, 6.52, 25.45], [-2.85, 8.52, 2.13], [-2.82, 5.5, 3.14], [-1.22, 7.52, 4.15], [-2.8, 9.52, 5.13], [-2.78, 6.51, 6.12], [-1.17, 8.52, 7.12], [-4.33, 5.49, 8.09], [-2.72, 7.52, 9.07], [-1.16, 9.53, 10.13], [-1.07, 6.55, 11.02], [-2.76, 8.51, 12.06], [-2.4, 5.72, 13.04], [-3.64, 8.46, 14.57], [-2.04, 6.43, 15.56], [-2.04, 9.51, 16.54], [-3.59, 7.51, 17.59], [-2.0, 5.49, 18.55], [-1.99, 8.51, 19.54], [-3.56, 6.51, 20.56], [-0.37, 9.51, 21.55], [-1.95, 7.52, 22.52], [-3.51, 5.5, 23.54], [-3.49, 8.52, 24.54], [0.32, 8.52, 2.13], [0.34, 5.5, 3.14], [1.95, 7.52, 4.15], [0.37, 9.52, 5.13], [0.39, 6.5, 6.12], [2.0, 8.52, 7.13], [-1.16, 5.5, 8.11], [0.45, 7.52, 9.1], [2.06, 9.5, 10.14], [2.03, 6.53, 11.16], [0.48, 8.57, 12.09], [0.24, 5.58, 13.25], [-0.59, 8.4, 14.53], [1.18, 6.51, 15.52], [1.09, 9.49, 16.56], [-0.44, 7.5, 17.56], [1.17, 5.51, 18.54], [1.17, 8.51, 19.54], [-0.39, 6.51, 20.55], [2.8, 9.51, 21.55], [1.22, 7.52, 22.52], [-0.34, 5.5, 23.53], [-0.32, 8.52, 24.55], [1.9, 3.51, 2.13], [1.93, 0.49, 3.14], [3.53, 2.51, 4.15], [1.96, 4.51, 5.13], [1.97, 1.5, 6.12], [3.57, 3.51, 7.13], [0.42, 0.48, 8.12], [2.01, 2.5, 9.09], [3.58, 4.52, 10.13], [3.68, 1.48, 10.91], [2.05, 3.45, 12.11], [0.81, 0.71, 13.64], [1.18, 3.5, 14.61], [2.65, 1.48, 15.77], [2.76, 4.52, 16.55], [1.14, 2.51, 17.61], [2.74, 0.48, 18.59], [2.77, 3.51, 19.55], [1.19, 1.5, 20.56], [4.38, 4.51, 21.54], [2.8, 2.51, 22.52], [1.24, 0.49, 23.53], [1.26, 3.51, 24.54], [3.49, 8.52, 2.13], [3.51, 5.5, 3.14], [5.12, 7.52, 4.15], [3.54, 9.51, 5.12], [3.56, 6.51, 6.13], [5.17, 8.51, 7.14], [2.0, 5.51, 8.13], [3.61, 7.5, 9.12], [5.25, 9.49, 10.12], [5.15, 6.51, 11.15], [3.75, 8.57, 12.14], [3.17, 5.54, 13.34], [2.58, 8.57, 14.53], [4.3, 6.53, 15.52], [4.28, 9.5, 16.54], [2.73, 7.5, 17.55], [4.34, 5.51, 18.55], [4.34, 8.52, 19.54], [2.78, 6.51, 20.55], [5.96, 9.52, 21.55], [4.39, 7.52, 22.53], [2.82, 5.5, 23.53], [2.85, 8.52, 24.55], [6.66, 8.52, 2.13], [6.68, 5.5, 3.14], [8.28, 7.52, 4.15], [6.71, 9.52, 5.13], [6.73, 6.51, 6.13], [8.33, 8.51, 7.14], [5.17, 5.51, 8.13], [6.77, 7.5, 9.12], [8.37, 9.51, 10.14], [8.37, 6.43, 11.12], [6.93, 8.41, 12.14], [6.1, 5.58, 13.43], [5.86, 8.57, 14.59], [7.4, 6.55, 15.66], [7.5, 9.53, 16.55], [5.89, 7.51, 17.58], [7.49, 5.5, 18.57], [7.51, 8.52, 19.56], [5.94, 6.5, 20.55], [9.13, 9.52, 21.54], [7.56, 7.52, 22.53], [5.99, 5.5, 23.53], [6.01, 8.52, 24.55], [3.16, 1.26, 13.34]], "top_of_the_easiest_route_A": [[-1.58, 9.49, 0.0], [-1.21, 6.52, 1.23], [-1.96, 6.52, 25.45], [1.58, 9.49, 0.0], [1.96, 6.52, 1.23], [1.21, 6.52, 25.45], [3.17, 4.48, 0.0], [3.54, 1.51, 1.23], [2.8, 1.51, 25.45], [4.75, 9.49, 0.0], [5.13, 6.52, 1.23], [4.38, 6.52, 25.45], [7.92, 9.49, 0.0], [8.3, 6.52, 1.23], [7.55, 6.52, 25.45], [-2.87, 8.53, 2.13], [-2.86, 5.51, 3.14], [-1.28, 7.53, 4.15], [-2.86, 9.54, 5.13], [-2.86, 6.53, 6.12], [-1.27, 8.54, 7.13], [-4.45, 5.52, 8.09], [-2.83, 7.55, 9.07], [-1.28, 9.56, 10.14], [-1.28, 6.53, 11.12], [-2.82, 8.53, 12.06], [-2.88, 5.56, 13.26], [-3.39, 8.51, 14.71], [-1.86, 6.44, 15.57], [-1.88, 9.51, 16.59], [-3.47, 7.48, 17.59], [-1.89, 5.48, 18.56], [-1.89, 8.49, 19.55], [-3.48, 6.49, 20.56], [-0.31, 9.5, 21.55], [-1.9, 7.51, 22.53], [-3.48, 5.49, 23.54], [-3.47, 8.52, 24.55], [0.3, 8.53, 2.13], [0.31, 5.5, 3.14], [1.89, 7.53, 4.15], [0.31, 9.53, 5.14], [0.31, 6.53, 6.12], [1.9, 8.54, 7.14], [-1.28, 5.53, 8.1], [0.32, 7.54, 9.11], [1.89, 9.54, 10.14], [1.92, 6.56, 11.16], [0.3, 8.47, 12.05], [0.03, 5.59, 13.33], [-0.4, 8.44, 14.59], [1.29, 6.47, 15.52], [1.26, 9.46, 16.59], [-0.31, 7.47, 17.57], [1.28, 5.48, 18.55], [1.27, 8.49, 19.55], [-0.31, 6.49, 20.55], [2.86, 9.5, 21.55], [1.27, 7.51, 22.53], [-0.31, 5.49, 23.54], [-0.3, 8.52, 24.55], [1.88, 3.52, 2.13], [1.89, 0.5, 3.14], [3.48, 2.52, 4.15], [1.89, 4.53, 5.13], [1.89, 1.52, 6.12], [3.48, 3.53, 7.12], [0.31, 0.52, 8.14], [1.88, 2.54, 9.08], [3.48, 4.56, 10.09], [3.54, 1.52, 10.91], [1.75, 3.71, 11.88], [1.2, 0.32, 13.66], [1.16, 3.49, 14.62], [2.84, 1.43, 15.7], [2.86, 4.48, 16.55], [1.26, 2.47, 17.59], [2.86, 0.46, 18.57], [2.86, 3.48, 19.55], [1.28, 1.48, 20.56], [4.45, 4.49, 21.55], [2.86, 2.5, 22.53], [1.28, 0.48, 23.54], [1.28, 3.51, 24.55], [3.46, 8.53, 2.13], [3.48, 5.51, 3.14], [5.06, 7.53, 4.15], [3.47, 9.53, 5.13], [3.48, 6.53, 6.13], [5.06, 8.53, 7.13], [1.89, 5.55, 8.12], [3.48, 7.53, 9.12], [5.08, 9.51, 10.12], [5.04, 6.53, 11.18], [3.54, 8.57, 12.11], [3.17, 5.43, 13.36], [2.8, 8.47, 14.6], [4.44, 6.48, 15.52], [4.45, 9.49, 16.55], [2.86, 7.47, 17.56], [4.44, 5.49, 18.56], [4.44, 8.49, 19.54], [2.86, 6.49, 20.55], [6.03, 9.5, 21.55], [4.44, 7.51, 22.53], [2.86, 5.49, 23.53], [2.87, 8.52, 24.55], [6.63, 8.53, 2.13], [6.65, 5.5, 3.14], [8.23, 7.53, 4.15], [6.64, 9.53, 5.13], [6.65, 6.53, 6.13], [8.22, 8.53, 7.12], [5.07, 5.54, 8.13], [6.65, 7.52, 9.13], [8.18, 9.59, 10.05], [8.24, 6.5, 11.19], [6.72, 8.5, 12.08], [6.26, 5.57, 13.35], [5.99, 8.47, 14.59], [7.59, 6.48, 15.58], [7.62, 9.49, 16.56], [6.02, 7.48, 17.57], [7.61, 5.48, 18.57], [7.61, 8.5, 19.55], [6.03, 6.49, 20.56], [9.2, 9.5, 21.54], [7.61, 7.51, 22.53], [6.03, 5.49, 23.54], [6.04, 8.52, 24.55], [2.97, 2.09, 13.21]]}, "run_times": ["search for forms and paths on the learned potential PET-MAD, 30 runs (127 to 131 atoms): 2 to 2,754 s each on 8 vCPUs (AMD EPYC, Intel Xeon).", "search for forms and paths on the learned potential PET-MAD, 2 runs (129 to 131 atoms): 1,908 to 4,244 s each on 16 vCPUs (AMD EPYC).", "force constants on the learned potential PET-MAD, from which DFT's optimiser starts, 32 runs (129 to 131 atoms): 27 to 162 s each on 8 vCPUs (AMD EPYC, Intel Xeon).", "r²SCAN relaxations of forms, paths and saddles in the DFT code, 39 runs (129 to 131 atoms): 11 to 236 s each on one H100.", "r²SCAN single point, with a search for lower electronic states, in the DFT code, 36 runs (127 to 131 atoms): 32 to 68 s each on one H100.", "PBEsol stresses of the perfect crystal, for its lattice, in the DFT code (1 atoms): 4 s on 16 vCPUs (AMD EPYC).", "PBEsol single point, with a search for lower electronic states, in the DFT code, 15 runs (127 to 131 atoms): 14 to 29 s each on one H100.", "RPBE stresses of the perfect crystal, for its lattice, in the DFT code (1 atoms): 5 s on 16 vCPUs (AMD EPYC).", "RPBE single point, with a search for lower electronic states, in the DFT code, 15 runs (127 to 131 atoms): 14 to 46 s each on one H100.", "PBEsol single point, with a search for lower electronic states, in the DFT code, 2 runs (128 to 130 atoms): 88 to 247 s each on 16 vCPUs (AMD EPYC).", "RPBE single point, with a search for lower electronic states, in the DFT code, 2 runs (128 to 130 atoms): 81 to 283 s each on 16 vCPUs (AMD EPYC).", "r²SCAN relaxations of forms, paths and saddles in the DFT code, 7 runs (127 to 128 atoms): 343 to 1,699 s each on 8 vCPUs (AMD EPYC 9755)."]}